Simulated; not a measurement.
{"material": "ScPd₃ on Si(001)", "family": "metallic compounds on silicon and germanium", "design": {"semiconductor": "Si", "face": "(001)", "contact": "ScPd3"}, "name": "ScPd₃ on Si(001)", "semiconductor": "Si", "semiconductor_face": "(001)", "contact": "ScPd3", "contact_structure": "relaxed from COD 1523568", "contact_space_group": "Pm-3m", "spin": "none, so any magnetic order is left out", "terminating_element": null, "segregated_element": null, "method": "Periodic cells of alternating semiconductor and contact, each with two interfaces and its own orientation of the contact, which takes the strain. The learned potential PET-MAD chose each cell's endings and arrangement. Our DFT code then relaxed all but the semiconductor's middle in r²SCAN (PAW, 480 eV). A barrier joins r²SCAN's Fermi level to the bulk's HSE06 band edges through the electrostatic potential in that middle, with spin–orbit coupling in the valence edge. It and the interface energy are means of the cell's two interfaces. The interface energy is against the bulk semiconductor and the strained contact, whose strain energy is the learned potential's, at the chemical potentials given, which are in the middle of any range that is left free, and against the pure element for any added atoms. That with no reservoir has each cell at the potentials that favour it least, of those that the two crystals allow. A relaxation has settled once its forces are under 0.12 eV/Å and the next step promises under 0.03 eV, or once they are under 0.35 eV/Å and two steps have gained under 0.03 eV.", "check_against_measurements": {"summary": "This method failed its comparison with measurements on such contacts. Against published barriers of 12 compound contacts on Si and Ge, half of them sputtered nitrides and most with one reading, it was 0.30 eV off (root mean square). The difference between two contacts was 0.36 eV off, which is worse than the 0.26 eV of predicting none, and had the right sign in only 7 of 18 pairs that differ by 0.2 eV or more. Three of the nitrides, including the worst miss, had an amorphous layer at the interface, which the calculation lacks, but it fails without them too. SiGe and interface energies are unchecked. So these values are this method's, and aren't known to be a real contact's.", "properties": {}}, "notes": ["every interface is clean and at 0 K; the search lets the outer 3 to 4 Å of each crystal mix, which for a reactive metal can take up most or all of the contact, as that may be only 11 Å thick", "the search is short and can miss the lowest arrangement, and the barriers have no image lowering or band bending", "the k-mesh is shifted to leave out the zone's centre, so states at a band's very edge aren't sampled; a negative barrier means that the Fermi level lies in the band, and its size is rough", "VASP supplied the band edges' small steps from the k-mesh to the true extrema, and the spin–orbit shift"], "caution": "Some of these results are doubtful; see the notes after them.", "electron_barrier_eV": 0.56, "hole_barrier_eV": 0.56, "hse06_band_gap_eV": 1.12, "interface_energy_J_per_m2": 0.11, "interface_energy_with_no_reservoir_J_per_m2": 0.6, "values_are": "means over the cells", "cells_without_a_result": 0, "barrier_standard_error_eV": 0.08, "barrier_standard_error_is": "from the difference between a cell's two interfaces", "chemical_potentials_against_the_elements_eV": {"Si": 0.0, "Sc": -1.77, "Pd": -0.59}, "cells": [{"contact_face": "(110)", "contact_strains_percent": [2.7, -3.2], "area_angstrom2": 88.8, "formula": "Pd57Sc16Si107", "electron_barrier_eV": 0.63, "hole_barrier_eV": 0.49, "interface_energy_J_per_m2": 0.04, "k_mesh": [6, 2, 1], "largest_force_eV_per_angstrom": 0.083, "relaxation_settled": true, "thickest_mixed_layer_angstrom": 3.1, "contact_atoms": 73, "contact_atoms_over_3.6_angstrom_from_the_semiconductors": 25, "structure_from_the_learned_potential": {"lattice_angstrom": [[3.846, 3.846, 0.0], [-11.539, 11.539, 0.0], [-1.35, -0.73, 36.363]], "species": ["Pd", "Pd", "Pd", "Pd", "Pd", "Pd", "Pd", "Pd", "Sc", "Sc", "Sc", "Pd", "Pd", "Pd", "Si", "Sc", "Si", "Si", "Si", "Pd", "Pd", "Pd", "Pd", "Pd", "Si", "Pd", "Pd", "Pd", "Pd", "Pd", "Si", "Pd", "Si", "Si", "Si", "Si", "Si", "Si", "Si", "Si", "Si", "Si", "Si", "Si", "Si", "Si", "Si", "Si", "Si", "Si", "Si", "Si", "Si", "Si", "Si", "Si", "Si", "Si", "Si", "Si", "Si", "Si", "Si", "Si", "Si", "Si", "Si", "Si", "Si", "Si", "Si", "Si", "Si", "Si", "Si", "Si", "Si", "Si", "Si", "Si", "Si", "Si", "Si", "Si", "Si", "Si", "Si", "Si", "Si", "Si", "Si", "Si", "Si", "Si", "Si", "Si", "Si", "Si", "Si", "Si", "Si", "Si", "Si", "Si", "Si", "Si", "Si", "Si", "Si", "Si", "Si", "Si", "Si", "Si", "Si", "Si", "Si", "Si", "Si", "Si", "Si", "Si", "Si", "Si", "Si", "Si", "Si", "Pd", "Pd", "Si", "Si", "Pd", "Pd", "Si", "Pd", "Pd", "Pd", "Si", "Si", "Pd", "Pd", "Si", "Pd", "Pd", "Sc", "Sc", "Sc", "Sc", "Pd", "Pd", "Pd", "Pd", "Pd", "Pd", "Pd", "Pd", "Sc", "Sc", "Sc", "Sc", "Pd", "Pd", "Pd", "Pd", "Pd", "Pd", "Pd", "Pd", "Pd", "Pd", "Pd", "Pd", "Sc", "Sc", "Sc", "Sc", "Pd", "Pd", "Pd", "Pd"], "cartesian_positions_angstrom": [[-6.11, 9.542, -15.385], [-1.307, 8.621, -15.335], [-3.278, 6.692, -15.305], [1.645, 5.856, -15.257], [-0.274, 3.853, -15.243], [-8.877, 12.563, -15.144], [-4.174, 11.506, -15.147], [-6.957, 14.489, -15.092], [0.162, 1.565, -13.967], [-5.669, 7.1, -13.966], [-8.278, 10.205, -13.896], [-0.854, 6.183, -13.988], [2.116, 3.402, -13.678], [-6.412, 12.129, -13.512], [-4.925, 9.876, -13.401], [-3.222, 4.757, -13.317], [-2.45, 7.861, -13.346], [1.194, 5.672, -12.958], [-7.288, 14.438, -12.662], [-0.335, 3.89, -12.277], [-7.711, 7.743, -12.2], [-4.286, 7.909, -11.831], [-9.962, 12.783, -11.605], [-2.032, 9.45, -11.534], [-7.644, 12.013, -11.47], [-6.209, 10.07, -11.343], [-9.089, 10.114, -11.331], [2.63, 4.798, -11.292], [-1.724, 6.503, -11.306], [-2.798, 3.324, -10.994], [-3.786, 5.562, -10.468], [-7.719, 13.972, -10.23], [0.079, 2.627, -10.152], [-3.892, 10.205, -10.113], [-0.018, 5.108, -10.109], [-7.705, 8.773, -9.874], [-5.684, 5.772, -8.938], [1.968, 5.727, -8.882], [1.971, 1.975, -8.871], [-1.986, 5.738, -8.874], [-5.878, 13.432, -8.829], [-5.763, 9.63, -8.79], [-1.92, 7.698, -7.54], [-9.627, 11.554, -7.529], [-5.69, 7.66, -7.506], [-1.959, 3.818, -7.502], [1.975, 3.85, -7.451], [-5.844, 11.546, -7.433], [-7.678, 7.688, -6.155], [-7.745, 11.542, -6.096], [-3.867, 3.842, -6.132], [-3.805, 7.692, -6.117], [-11.506, 11.545, -6.106], [-0.005, 3.851, -6.139], [-7.693, 9.616, -4.76], [-7.693, 13.462, -4.76], [-3.846, 5.77, -4.76], [-3.846, 9.616, -4.76], [0.0, 1.923, -4.76], [0.0, 5.77, -4.76], [-5.77, 5.77, -3.4], [-5.77, 9.616, -3.4], [-1.923, 1.923, -3.4], [-1.923, 5.77, -3.4], [-9.616, 9.616, -3.4], [-9.616, 13.462, -3.4], [-5.77, 7.693, -2.04], [-5.77, 11.539, -2.04], [-1.923, 3.846, -2.04], [-1.923, 7.693, -2.04], [-9.616, 11.539, -2.04], [1.923, 3.846, -2.04], [-3.846, 3.846, -0.68], [-3.846, 7.693, -0.68], [-11.539, 11.539, -0.68], [0.0, 3.846, -0.68], [-7.693, 7.693, -0.68], [-7.693, 11.539, -0.68], [-3.846, 5.77, 0.68], [-3.846, 9.616, 0.68], [0.0, 1.923, 0.68], [0.0, 5.77, 0.68], [-7.693, 9.616, 0.68], [-7.693, 13.462, 0.68], [-1.923, 1.923, 2.04], [-1.923, 5.77, 2.04], [-9.616, 9.616, 2.04], [-9.616, 13.462, 2.04], [-5.77, 5.77, 2.04], [-5.77, 9.616, 2.04], [-1.923, 3.846, 3.4], [-1.923, 7.693, 3.4], [-9.616, 11.539, 3.4], [1.923, 3.846, 3.4], [-5.77, 7.693, 3.4], [-5.77, 11.539, 3.4], [-11.539, 11.539, 4.76], [0.0, 3.846, 4.76], [-7.693, 7.693, 4.76], [-7.693, 11.539, 4.76], [-3.846, 3.846, 4.76], [-3.846, 7.693, 4.76], [0.008, 1.899, 6.125], [-0.002, 5.772, 6.11], [-7.692, 9.61, 6.157], [-7.748, 13.462, 6.119], [-3.824, 5.785, 6.115], [-3.827, 9.625, 6.121], [1.921, 5.724, 7.453], [-5.738, 5.812, 7.47], [-5.839, 13.436, 7.462], [-1.911, 5.785, 7.486], [-5.725, 9.64, 7.518], [-9.642, 13.419, 7.549], [-1.88, 3.802, 8.773], [-1.808, 7.75, 8.818], [1.803, 3.833, 8.871], [-5.696, 7.711, 8.878], [-5.821, 11.561, 8.88], [-9.661, 11.448, 8.893], [-7.669, 8.333, 10.089], [-7.803, 15.29, 10.152], [-3.696, 7.962, 10.184], [-3.725, 3.776, 10.198], [-7.783, 10.799, 10.213], [-0.097, 3.93, 10.308], [-3.118, 5.734, 11.374], [-5.751, 7.257, 11.469], [-5.894, 11.673, 11.436], [0.029, 1.802, 11.479], [-4.141, 9.876, 11.633], [-0.566, 5.838, 11.666], [-9.427, 11.974, 11.767], [-8.023, 13.847, 12.014], [-1.846, 3.375, 12.174], [-7.473, 9.457, 12.328], [-2.795, 7.86, 12.561], [-4.803, 5.633, 13.109], [1.1, 5.452, 13.422], [3.178, 4.291, 13.492], [-6.267, 13.715, 13.613], [-4.952, 11.754, 13.606], [-3.102, 10.295, 13.929], [-0.249, 7.406, 14.064], [0.97, 2.626, 14.048], [-7.892, 11.547, 14.091], [-2.087, 5.441, 14.14], [-5.119, 8.488, 14.178], [-1.609, 2.937, 15.293], [-7.523, 8.983, 15.343], [-2.642, 7.911, 15.439], [-4.544, 6.026, 15.461], [-8.338, 13.792, 15.504], [-10.243, 11.858, 15.507], [0.2, 4.925, 15.526], [-5.548, 10.781, 15.617], [2.706, 4.563, 16.872], [-0.23, 7.399, 16.941], [-3.119, 10.301, 16.887], [-6.002, 13.279, 16.912], [0.775, 2.631, 16.884], [-2.171, 5.455, 16.84], [-5.065, 8.376, 16.904], [-7.909, 11.343, 16.897], [-10.304, 11.786, 18.337], [-1.647, 3.079, 18.247], [-4.572, 5.969, 18.264], [-7.487, 8.879, 18.202], [-8.393, 13.712, 18.356], [0.277, 5.015, 18.3], [-2.643, 7.879, 18.243], [-5.559, 10.798, 18.382], [0.748, 2.676, 19.752], [-2.128, 5.468, 19.573], [-5.067, 8.389, 19.699], [-7.925, 11.33, 19.717], [2.705, 4.559, 19.712], [-0.213, 7.433, 19.732], [-3.139, 10.286, 19.647], [-6.007, 13.234, 19.738]]}, "structure_relaxed_in_r2scan": {"lattice_angstrom": [[3.846, 3.846, 0.0], [-11.539, 11.539, 0.0], [-1.363, -0.725, 36.315]], "species": ["Pd", "Pd", "Pd", "Pd", "Pd", "Pd", "Pd", "Pd", "Sc", "Sc", "Sc", "Pd", "Pd", "Pd", "Si", "Sc", "Si", "Si", "Si", "Pd", "Pd", "Pd", "Pd", "Pd", "Si", "Pd", "Pd", "Pd", "Pd", "Pd", "Si", "Pd", "Si", "Si", "Si", "Si", "Si", "Si", "Si", "Si", "Si", "Si", "Si", "Si", "Si", "Si", "Si", "Si", "Si", "Si", "Si", "Si", "Si", "Si", "Si", "Si", "Si", "Si", "Si", "Si", "Si", "Si", "Si", "Si", "Si", "Si", "Si", "Si", "Si", "Si", "Si", "Si", "Si", "Si", "Si", "Si", "Si", "Si", "Si", "Si", "Si", "Si", "Si", "Si", "Si", "Si", "Si", "Si", "Si", "Si", "Si", "Si", "Si", "Si", "Si", "Si", "Si", "Si", "Si", "Si", "Si", "Si", "Si", "Si", "Si", "Si", "Si", "Si", "Si", "Si", "Si", "Si", "Si", "Si", "Si", "Si", "Si", "Si", "Si", "Si", "Si", "Si", "Si", "Si", "Si", "Si", "Si", "Pd", "Pd", "Si", "Si", "Pd", "Pd", "Si", "Pd", "Pd", "Pd", "Si", "Si", "Pd", "Pd", "Si", "Pd", "Pd", "Sc", "Sc", "Sc", "Sc", "Pd", "Pd", "Pd", "Pd", "Pd", "Pd", "Pd", "Pd", "Sc", "Sc", "Sc", "Sc", "Pd", "Pd", "Pd", "Pd", "Pd", "Pd", "Pd", "Pd", "Pd", "Pd", "Pd", "Pd", "Sc", "Sc", "Sc", "Sc", "Pd", "Pd", "Pd", "Pd"], "cartesian_positions_angstrom": [[-6.084, 9.557, -15.345], [-1.303, 8.63, -15.288], [-3.251, 6.706, -15.272], [1.626, 5.832, -15.235], [-0.298, 3.842, -15.224], [-8.893, 12.541, -15.161], [-4.15, 11.504, -15.131], [-6.968, 14.46, -15.097], [0.176, 1.565, -13.935], [-5.645, 7.102, -13.952], [-8.318, 10.19, -13.901], [-0.831, 6.212, -13.945], [2.122, 3.388, -13.666], [-6.409, 12.09, -13.566], [-4.909, 9.871, -13.375], [-3.14, 4.708, -13.341], [-2.455, 7.854, -13.304], [1.181, 5.597, -12.94], [-7.276, 14.418, -12.681], [-0.378, 3.868, -12.28], [-7.706, 7.762, -12.203], [-4.293, 7.916, -11.788], [-9.967, 12.777, -11.587], [-2.053, 9.466, -11.518], [-7.67, 11.998, -11.555], [-6.225, 10.083, -11.341], [-9.095, 10.112, -11.328], [2.69, 4.825, -11.301], [-1.761, 6.474, -11.301], [-2.849, 3.256, -11.006], [-3.798, 5.523, -10.476], [-7.737, 13.924, -10.269], [0.099, 2.633, -10.107], [-3.905, 10.244, -10.094], [-0.038, 5.063, -10.075], [-7.722, 8.788, -9.861], [-5.684, 5.775, -8.941], [1.961, 5.727, -8.892], [1.999, 1.977, -8.831], [-2.017, 5.761, -8.873], [-5.924, 13.449, -8.822], [-5.78, 9.63, -8.788], [-1.93, 7.707, -7.538], [-9.614, 11.555, -7.512], [-5.69, 7.665, -7.508], [-1.959, 3.821, -7.52], [1.981, 3.865, -7.441], [-5.84, 11.555, -7.436], [-7.677, 7.692, -6.16], [-7.736, 11.539, -6.088], [-3.868, 3.845, -6.135], [-3.813, 7.69, -6.112], [-11.5, 11.548, -6.1], [-0.008, 3.851, -6.146], [-7.693, 9.616, -4.76], [-7.693, 13.462, -4.76], [-3.846, 5.77, -4.76], [-3.846, 9.616, -4.76], [0.0, 1.923, -4.76], [0.0, 5.77, -4.76], [-5.77, 5.77, -3.4], [-5.77, 9.616, -3.4], [-1.923, 1.923, -3.4], [-1.923, 5.77, -3.4], [-9.616, 9.616, -3.4], [-9.616, 13.462, -3.4], [-5.77, 7.693, -2.04], [-5.77, 11.539, -2.04], [-1.923, 3.846, -2.04], [-1.923, 7.693, -2.04], [-9.616, 11.539, -2.04], [1.923, 3.846, -2.04], [-3.846, 3.846, -0.68], [-3.846, 7.693, -0.68], [-11.539, 11.539, -0.68], [0.0, 3.846, -0.68], [-7.693, 7.693, -0.68], [-7.693, 11.539, -0.68], [-3.846, 5.77, 0.68], [-3.846, 9.616, 0.68], [0.0, 1.923, 0.68], [0.0, 5.77, 0.68], [-7.693, 9.616, 0.68], [-7.693, 13.462, 0.68], [-1.923, 1.923, 2.04], [-1.923, 5.77, 2.04], [-9.616, 9.616, 2.04], [-9.616, 13.462, 2.04], [-5.77, 5.77, 2.04], [-5.77, 9.616, 2.04], [-1.923, 3.846, 3.4], [-1.923, 7.693, 3.4], [-9.616, 11.539, 3.4], [1.923, 3.846, 3.4], [-5.77, 7.693, 3.4], [-5.77, 11.539, 3.4], [-11.539, 11.539, 4.76], [0.0, 3.846, 4.76], [-7.693, 7.693, 4.76], [-7.693, 11.539, 4.76], [-3.846, 3.846, 4.76], [-3.846, 7.693, 4.76], [0.004, 1.898, 6.127], [-0.0, 5.773, 6.109], [-7.692, 9.607, 6.158], [-7.754, 13.461, 6.116], [-3.823, 5.784, 6.116], [-3.823, 9.622, 6.12], [1.921, 5.724, 7.458], [-5.736, 5.803, 7.476], [-5.844, 13.429, 7.452], [-1.906, 5.78, 7.481], [-5.719, 9.618, 7.515], [-9.647, 13.422, 7.549], [-1.88, 3.806, 8.767], [-1.811, 7.736, 8.824], [1.808, 3.833, 8.885], [-5.69, 7.698, 8.892], [-5.822, 11.541, 8.86], [-9.661, 11.444, 8.873], [-7.688, 8.372, 10.032], [-7.791, 15.305, 10.169], [-3.68, 7.986, 10.201], [-3.723, 3.807, 10.175], [-7.779, 10.786, 10.162], [-0.098, 3.928, 10.309], [-3.085, 5.678, 11.425], [-5.772, 7.312, 11.467], [-5.856, 11.565, 11.409], [0.07, 1.798, 11.51], [-4.048, 9.908, 11.612], [-0.538, 5.856, 11.67], [-9.34, 12.003, 11.718], [-8.073, 13.919, 12.05], [-1.79, 3.378, 12.215], [-7.548, 9.472, 12.305], [-2.863, 7.832, 12.584], [-4.856, 5.61, 13.085], [1.088, 5.46, 13.43], [3.104, 4.273, 13.539], [-6.27, 13.747, 13.594], [-4.981, 11.751, 13.593], [-3.104, 10.314, 13.946], [-0.278, 7.406, 14.064], [0.919, 2.615, 14.079], [-7.89, 11.55, 14.084], [-2.111, 5.45, 14.158], [-5.158, 8.526, 14.112], [-1.624, 2.982, 15.301], [-7.539, 8.972, 15.33], [-2.654, 7.922, 15.431], [-4.55, 6.019, 15.436], [-8.338, 13.789, 15.482], [-10.264, 11.847, 15.49], [0.235, 4.947, 15.536], [-5.566, 10.787, 15.596], [2.703, 4.567, 16.916], [-0.23, 7.423, 16.932], [-3.117, 10.313, 16.882], [-6.01, 13.265, 16.913], [0.773, 2.633, 16.876], [-2.161, 5.477, 16.838], [-5.066, 8.386, 16.857], [-7.924, 11.334, 16.872], [-10.314, 11.781, 18.308], [-1.643, 3.092, 18.238], [-4.568, 5.99, 18.249], [-7.471, 8.894, 18.191], [-8.398, 13.7, 18.335], [0.277, 5.028, 18.297], [-2.649, 7.904, 18.236], [-5.546, 10.814, 18.35], [0.737, 2.656, 19.731], [-2.142, 5.484, 19.57], [-5.059, 8.393, 19.619], [-7.929, 11.322, 19.684], [2.692, 4.551, 19.703], [-0.23, 7.44, 19.72], [-3.137, 10.302, 19.64], [-6.002, 13.226, 19.707]]}}, {"contact_face": "(100)", "contact_strains_percent": [-3.2, -3.2], "area_angstrom2": 74.0, "formula": "Pd56Sc16Si88", "electron_barrier_eV": 0.59, "hole_barrier_eV": 0.53, "interface_energy_J_per_m2": 0.09, "rough_electron_barriers_at_the_semiconductors_upper_and_lower_faces_from_the_field_in_its_middle_eV": [0.36, 0.82], "k_mesh": [4, 4, 1], "largest_force_eV_per_angstrom": 0.07, "relaxation_settled": true, "thickest_mixed_layer_angstrom": 2.9, "contact_atoms": 72, "contact_atoms_over_3.6_angstrom_from_the_semiconductors": 30, "structure_from_the_learned_potential": {"lattice_angstrom": [[3.846, 7.693, 0.0], [-7.693, 3.846, 0.0], [-5.142, -2.158, 37.833]], "species": ["Sc", "Sc", "Sc", "Sc", "Sc", "Pd", "Pd", "Pd", "Pd", "Si", "Pd", "Si", "Si", "Si", "Si", "Pd", "Pd", "Pd", "Pd", "Pd", "Pd", "Pd", "Si", "Pd", "Si", "Pd", "Pd", "Si", "Si", "Si", "Si", "Si", "Si", "Si", "Si", "Si", "Si", "Si", "Si", "Si", "Si", "Si", "Si", "Si", "Si", "Si", "Si", "Si", "Si", "Si", "Si", "Si", "Si", "Si", "Si", "Si", "Si", "Si", "Si", "Si", "Si", "Si", "Si", "Si", "Si", "Si", "Si", "Si", "Si", "Si", "Si", "Si", "Si", "Si", "Si", "Si", "Si", "Si", "Si", "Si", "Si", "Si", "Si", "Si", "Si", "Si", "Si", "Si", "Si", "Si", "Si", "Si", "Si", "Si", "Si", "Si", "Si", "Si", "Si", "Si", "Sc", "Si", "Si", "Si", "Si", "Pd", "Pd", "Pd", "Pd", "Pd", "Pd", "Pd", "Si", "Pd", "Si", "Pd", "Pd", "Pd", "Si", "Si", "Pd", "Pd", "Pd", "Pd", "Sc", "Pd", "Sc", "Sc", "Sc", "Sc", "Pd", "Pd", "Pd", "Pd", "Pd", "Pd", "Pd", "Pd", "Pd", "Pd", "Sc", "Sc", "Sc", "Sc", "Sc", "Pd", "Pd", "Pd", "Pd", "Pd", "Pd", "Pd", "Pd", "Pd", "Pd", "Pd", "Pd", "Pd", "Pd", "Pd"], "cartesian_positions_angstrom": [[1.228, 5.773, -15.112], [-7.563, 4.146, -15.038], [-4.075, 6.44, -15.025], [-1.045, 8.648, -14.911], [-1.923, 3.158, -14.837], [-3.798, 9.122, -14.961], [-4.668, 3.698, -14.917], [-1.425, 5.894, -14.957], [0.863, 3.006, -14.86], [-5.48, 4.993, -13.126], [1.229, 8.472, -13.181], [-0.355, 6.602, -12.914], [0.113, 4.145, -12.782], [-3.463, 8.278, -12.764], [-3.952, 2.792, -12.708], [-2.762, 10.617, -12.647], [-0.054, 1.693, -12.599], [2.06, 5.873, -12.496], [-2.626, 6.054, -12.347], [-5.349, 7.017, -11.952], [-1.24, 8.479, -11.584], [-1.881, 3.44, -11.518], [3.293, 7.542, -10.972], [-4.526, 4.418, -10.949], [0.904, 7.587, -10.808], [-0.01, 5.442, -10.505], [-3.849, 9.067, -10.339], [-0.088, 2.047, -10.155], [-3.657, 6.548, -10.094], [-3.835, 2.226, -10.027], [1.905, 5.725, -8.964], [-5.741, 5.744, -8.955], [-1.745, 5.798, -8.884], [-2.049, 9.543, -8.865], [-1.922, 1.995, -8.708], [-5.817, 3.829, -7.535], [-5.766, 7.668, -7.53], [1.923, 7.641, -7.506], [-1.84, 7.677, -7.456], [-1.945, 3.937, -7.43], [0.043, 7.691, -6.095], [-3.895, 3.855, -6.132], [-3.828, 7.684, -6.151], [-7.705, 3.845, -6.13], [0.013, 3.85, -6.124], [0.0, 9.616, -4.76], [-3.846, 5.77, -4.76], [-3.846, 9.616, -4.76], [0.0, 1.923, -4.76], [0.0, 5.77, -4.76], [1.923, 5.77, -3.4], [-1.923, 1.923, -3.4], [-1.923, 5.77, -3.4], [-1.923, 9.616, -3.4], [-5.77, 5.77, -3.4], [1.923, 7.693, -2.04], [-1.923, 3.846, -2.04], [-1.923, 7.693, -2.04], [-5.77, 3.846, -2.04], [-5.77, 7.693, -2.04], [-3.846, 7.693, -0.68], [-7.693, 3.846, -0.68], [0.0, 3.846, -0.68], [0.0, 7.693, -0.68], [-3.846, 3.846, -0.68], [-3.846, 9.616, 0.68], [0.0, 1.923, 0.68], [0.0, 5.77, 0.68], [0.0, 9.616, 0.68], [-3.846, 5.77, 0.68], [-1.923, 5.77, 2.04], [-1.923, 9.616, 2.04], [-5.77, 5.77, 2.04], [1.923, 5.77, 2.04], [-1.923, 1.923, 2.04], [-1.923, 7.693, 3.4], [-5.77, 3.846, 3.4], [-5.77, 7.693, 3.4], [1.923, 7.693, 3.4], [-1.923, 3.846, 3.4], [0.0, 3.846, 4.76], [0.0, 7.693, 4.76], [-3.846, 3.846, 4.76], [-3.846, 7.693, 4.76], [-3.846, 11.539, 4.76], [0.031, 5.778, 6.13], [0.02, 9.605, 6.143], [-3.873, 5.774, 6.083], [-3.816, 9.619, 6.141], [-0.071, 1.912, 6.115], [-5.827, 5.778, 7.383], [-1.948, 5.814, 7.42], [1.97, 5.795, 7.499], [-1.887, 9.554, 7.515], [-1.939, 1.849, 7.6], [1.854, 3.813, 8.763], [-5.798, 3.909, 8.803], [-1.995, 3.948, 8.842], [-1.857, 7.59, 8.973], [1.806, 7.522, 9.112], [-0.101, 9.633, 9.775], [-0.02, 4.324, 10.089], [-3.923, 4.722, 10.11], [-4.05, 7.134, 10.193], [-3.744, 11.4, 10.269], [-1.199, 2.012, 10.252], [-0.043, 6.8, 10.517], [-2.787, 9.062, 10.741], [-6.296, 6.061, 11.066], [-5.388, 3.584, 11.966], [-2.656, 3.833, 11.986], [1.171, 8.61, 12.35], [1.371, 6.181, 12.368], [-0.002, 4.314, 12.471], [-1.146, 9.01, 12.484], [-2.021, 6.761, 12.501], [-4.727, 7.956, 12.494], [-4.158, 10.786, 12.565], [-4.23, 5.607, 12.558], [-0.388, 1.754, 12.616], [-1.276, 2.992, 14.591], [1.792, 5.429, 14.653], [-6.587, 3.974, 14.692], [-0.505, 8.392, 14.696], [-3.962, 3.399, 14.577], [-3.61, 6.165, 14.76], [-6.243, 6.598, 14.655], [-3.165, 8.898, 14.667], [-0.921, 5.717, 14.751], [2.226, 8.045, 14.871], [-5.099, 5.013, 16.755], [0.274, 4.223, 16.702], [-2.038, 7.318, 16.742], [-4.317, 10.384, 16.732], [-2.807, 1.924, 16.706], [-0.097, 1.553, 16.756], [-2.421, 4.593, 16.689], [-4.733, 7.721, 16.729], [0.658, 6.905, 16.752], [-1.638, 10.016, 16.694], [-6.261, 6.556, 18.773], [-0.862, 5.769, 18.774], [-3.179, 8.857, 18.776], [2.202, 8.072, 18.81], [-3.966, 3.454, 18.762], [-6.659, 3.839, 18.798], [-1.266, 3.074, 18.776], [-3.566, 6.179, 18.794], [1.824, 5.392, 18.82], [-0.484, 8.465, 18.793], [-5.106, 5.022, 20.82], [0.275, 4.236, 20.85], [-2.063, 7.345, 20.873], [-4.332, 10.349, 20.904], [-2.783, 1.936, 20.855], [-0.079, 1.541, 20.862], [-2.42, 4.645, 20.791], [-4.722, 7.67, 20.93], [0.636, 6.937, 20.894], [-1.632, 9.988, 20.84]]}, "structure_relaxed_in_r2scan": {"lattice_angstrom": [[3.846, 7.693, 0.0], [-7.693, 3.846, 0.0], [-5.142, -2.142, 37.782]], "species": ["Sc", "Sc", "Sc", "Sc", "Sc", "Pd", "Pd", "Pd", "Pd", "Si", "Pd", "Si", "Si", "Si", "Si", "Pd", "Pd", "Pd", "Pd", "Pd", "Pd", "Pd", "Si", "Pd", "Si", "Pd", "Pd", "Si", "Si", "Si", "Si", "Si", "Si", "Si", "Si", "Si", "Si", "Si", "Si", "Si", "Si", "Si", "Si", "Si", "Si", "Si", "Si", "Si", "Si", "Si", "Si", "Si", "Si", "Si", "Si", "Si", "Si", "Si", "Si", "Si", "Si", "Si", "Si", "Si", "Si", "Si", "Si", "Si", "Si", "Si", "Si", "Si", "Si", "Si", "Si", "Si", "Si", "Si", "Si", "Si", "Si", "Si", "Si", "Si", "Si", "Si", "Si", "Si", "Si", "Si", "Si", "Si", "Si", "Si", "Si", "Si", "Si", "Si", "Si", "Si", "Sc", "Si", "Si", "Si", "Si", "Pd", "Pd", "Pd", "Pd", "Pd", "Pd", "Pd", "Si", "Pd", "Si", "Pd", "Pd", "Pd", "Si", "Si", "Pd", "Pd", "Pd", "Pd", "Sc", "Pd", "Sc", "Sc", "Sc", "Sc", "Pd", "Pd", "Pd", "Pd", "Pd", "Pd", "Pd", "Pd", "Pd", "Pd", "Sc", "Sc", "Sc", "Sc", "Sc", "Pd", "Pd", "Pd", "Pd", "Pd", "Pd", "Pd", "Pd", "Pd", "Pd", "Pd", "Pd", "Pd", "Pd", "Pd"], "cartesian_positions_angstrom": [[1.202, 5.748, -15.132], [-7.537, 4.12, -15.038], [-4.08, 6.44, -15.022], [-1.121, 8.641, -14.914], [-1.899, 3.181, -14.851], [-3.838, 9.135, -14.912], [-4.636, 3.684, -14.879], [-1.438, 5.914, -14.926], [0.9, 2.967, -14.803], [-5.481, 4.975, -13.127], [1.204, 8.444, -13.244], [-0.36, 6.558, -12.878], [0.128, 4.109, -12.753], [-3.428, 8.277, -12.755], [-3.905, 2.776, -12.708], [-2.752, 10.618, -12.647], [-0.087, 1.659, -12.606], [2.082, 5.873, -12.538], [-2.656, 6.046, -12.387], [-5.339, 7.006, -12.011], [-1.222, 8.496, -11.613], [-1.834, 3.447, -11.464], [3.3, 7.558, -10.982], [-4.487, 4.424, -10.968], [0.901, 7.596, -10.849], [0.061, 5.41, -10.487], [-3.839, 9.081, -10.363], [-0.122, 2.046, -10.112], [-3.687, 6.574, -10.102], [-3.888, 2.229, -10.017], [1.945, 5.724, -8.938], [-5.752, 5.766, -8.946], [-1.752, 5.787, -8.919], [-2.07, 9.559, -8.828], [-1.962, 1.986, -8.69], [-5.822, 3.847, -7.528], [-5.769, 7.674, -7.51], [1.919, 7.632, -7.492], [-1.844, 7.658, -7.47], [-1.954, 3.945, -7.436], [0.032, 7.687, -6.095], [-3.897, 3.86, -6.127], [-3.825, 7.68, -6.148], [-7.703, 3.851, -6.12], [0.003, 3.853, -6.122], [0.0, 9.616, -4.76], [-3.846, 5.77, -4.76], [-3.846, 9.616, -4.76], [0.0, 1.923, -4.76], [0.0, 5.77, -4.76], [1.923, 5.77, -3.4], [-1.923, 1.923, -3.4], [-1.923, 5.77, -3.4], [-1.923, 9.616, -3.4], [-5.77, 5.77, -3.4], [1.923, 7.693, -2.04], [-1.923, 3.846, -2.04], [-1.923, 7.693, -2.04], [-5.77, 3.846, -2.04], [-5.77, 7.693, -2.04], [-3.846, 7.693, -0.68], [-7.693, 3.846, -0.68], [0.0, 3.846, -0.68], [0.0, 7.693, -0.68], [-3.846, 3.846, -0.68], [-3.846, 9.616, 0.68], [0.0, 1.923, 0.68], [0.0, 5.77, 0.68], [0.0, 9.616, 0.68], [-3.846, 5.77, 0.68], [-1.923, 5.77, 2.04], [-1.923, 9.616, 2.04], [-5.77, 5.77, 2.04], [1.923, 5.77, 2.04], [-1.923, 1.923, 2.04], [-1.923, 7.693, 3.4], [-5.77, 3.846, 3.4], [-5.77, 7.693, 3.4], [1.923, 7.693, 3.4], [-1.923, 3.846, 3.4], [0.0, 3.846, 4.76], [0.0, 7.693, 4.76], [-3.846, 3.846, 4.76], [-3.846, 7.693, 4.76], [-3.846, 11.539, 4.76], [0.022, 5.776, 6.14], [0.002, 9.607, 6.122], [-3.879, 5.777, 6.088], [-3.825, 9.625, 6.146], [-0.07, 1.912, 6.106], [-5.834, 5.785, 7.389], [-1.964, 5.82, 7.435], [1.961, 5.814, 7.512], [-1.887, 9.563, 7.524], [-1.955, 1.841, 7.555], [1.835, 3.819, 8.775], [-5.8, 3.934, 8.84], [-1.999, 3.916, 8.815], [-1.835, 7.59, 8.981], [1.82, 7.579, 9.099], [-0.084, 9.641, 9.751], [-0.046, 4.365, 10.093], [-3.901, 4.728, 10.129], [-4.068, 7.127, 10.213], [-3.773, 11.418, 10.282], [-1.145, 2.084, 10.294], [-0.027, 6.864, 10.535], [-2.763, 9.038, 10.75], [-6.26, 6.08, 11.096], [-5.366, 3.576, 11.958], [-2.648, 3.85, 12.058], [1.236, 8.61, 12.34], [1.405, 6.149, 12.324], [0.027, 4.301, 12.476], [-1.058, 9.0, 12.442], [-2.02, 6.766, 12.536], [-4.709, 7.931, 12.534], [-4.143, 10.757, 12.556], [-4.22, 5.599, 12.588], [-0.325, 1.719, 12.658], [-1.288, 2.999, 14.569], [1.809, 5.439, 14.627], [-6.59, 3.982, 14.656], [-0.493, 8.369, 14.645], [-3.969, 3.4, 14.634], [-3.6, 6.159, 14.763], [-6.248, 6.611, 14.714], [-3.151, 8.9, 14.696], [-0.919, 5.693, 14.758], [2.229, 8.05, 14.876], [-5.099, 5.011, 16.743], [0.27, 4.22, 16.692], [-2.037, 7.314, 16.721], [-4.315, 10.389, 16.726], [-2.815, 1.909, 16.698], [-0.096, 1.552, 16.747], [-2.419, 4.577, 16.688], [-4.732, 7.728, 16.72], [0.655, 6.899, 16.731], [-1.64, 10.012, 16.677], [-6.259, 6.554, 18.767], [-0.863, 5.77, 18.761], [-3.188, 8.854, 18.777], [2.198, 8.067, 18.792], [-3.969, 3.458, 18.745], [-6.651, 3.829, 18.786], [-1.265, 3.068, 18.759], [-3.562, 6.181, 18.778], [1.82, 5.383, 18.805], [-0.493, 8.463, 18.779], [-5.107, 5.02, 20.796], [0.274, 4.234, 20.841], [-2.051, 7.339, 20.862], [-4.333, 10.343, 20.885], [-2.793, 1.936, 20.833], [-0.09, 1.54, 20.831], [-2.421, 4.644, 20.759], [-4.72, 7.654, 20.93], [0.648, 6.935, 20.881], [-1.637, 9.98, 20.842]]}}, {"contact_face": "(100)", "contact_strains_percent": [-3.2, -3.2], "area_angstrom2": 59.2, "formula": "Pd43Sc12Si64", "electron_barrier_eV": 0.58, "hole_barrier_eV": 0.54, "interface_energy_J_per_m2": 0.06, "depth_of_the_deepest_atom_whose_bonding_differs_from_the_bulks_angstrom": 4.1, "k_mesh": [4, 4, 1], "largest_force_eV_per_angstrom": 0.055, "relaxation_settled": true, "thickest_mixed_layer_angstrom": 2.3, "contact_atoms": 55, "contact_atoms_over_3.6_angstrom_from_the_semiconductors": 28, "structure_from_the_learned_potential": {"lattice_angstrom": [[7.693, 0.0, 0.0], [0.0, 7.693, 0.0], [-3.853, -1.934, 35.61]], "species": ["Sc", "Sc", "Sc", "Sc", "Pd", "Pd", "Pd", "Pd", "Si", "Si", "Pd", "Pd", "Pd", "Pd", "Pd", "Pd", "Si", "Si", "Pd", "Si", "Si", "Si", "Si", "Si", "Si", "Si", "Si", "Si", "Si", "Si", "Si", "Si", "Si", "Si", "Si", "Si", "Si", "Si", "Si", "Si", "Si", "Si", "Si", "Si", "Si", "Si", "Si", "Si", "Si", "Si", "Si", "Si", "Si", "Si", "Si", "Si", "Si", "Si", "Si", "Si", "Si", "Si", "Si", "Si", "Si", "Si", "Si", "Si", "Si", "Si", "Si", "Si", "Si", "Si", "Si", "Si", "Si", "Si", "Si", "Pd", "Pd", "Pd", "Pd", "Pd", "Pd", "Pd", "Pd", "Pd", "Pd", "Pd", "Pd", "Sc", "Sc", "Sc", "Sc", "Pd", "Pd", "Pd", "Pd", "Pd", "Pd", "Pd", "Pd", "Sc", "Sc", "Sc", "Sc", "Pd", "Pd", "Pd", "Pd", "Pd", "Pd", "Pd", "Pd", "Pd", "Pd", "Pd", "Pd"], "cartesian_positions_angstrom": [[1.851, 7.701, -13.764], [5.852, 7.7, -13.764], [1.886, 3.854, -13.69], [5.816, 3.854, -13.691], [3.851, 5.787, -13.579], [3.851, 1.922, -13.576], [7.695, 5.761, -13.561], [7.695, 1.948, -13.56], [3.85, 7.696, -11.815], [3.852, 3.851, -11.624], [7.703, 7.7, -11.576], [0.006, 3.854, -11.507], [5.42, 5.777, -11.303], [2.284, 5.773, -11.302], [5.415, 1.922, -11.297], [2.289, 1.925, -11.296], [7.695, 1.895, -10.19], [7.695, 5.814, -10.186], [3.852, 7.687, -9.475], [2.008, 5.818, -8.873], [5.692, 5.82, -8.871], [5.696, 1.882, -8.869], [2.002, 1.88, -8.869], [5.711, 3.851, -7.551], [1.987, 3.85, -7.55], [1.922, 7.695, -7.463], [5.777, 0.004, -7.461], [3.849, 3.847, -6.116], [3.848, 0.001, -6.093], [0.001, 3.847, -6.19], [0.002, 0.0, -6.091], [3.846, 5.77, -4.76], [3.846, 1.923, -4.76], [0.0, 5.77, -4.76], [0.0, 1.923, -4.76], [5.77, 1.923, -3.4], [5.77, 5.77, -3.4], [1.923, 1.923, -3.4], [1.923, 5.77, -3.4], [5.77, 3.846, -2.04], [5.77, 7.693, -2.04], [1.923, 3.846, -2.04], [1.923, 7.693, -2.04], [0.0, 0.0, -0.68], [0.0, 3.846, -0.68], [3.846, 0.0, -0.68], [3.846, 3.846, -0.68], [0.0, 1.923, 0.68], [0.0, 5.77, 0.68], [3.846, 1.923, 0.68], [3.846, 5.77, 0.68], [1.923, 5.77, 2.04], [1.923, 1.923, 2.04], [5.77, 5.77, 2.04], [5.77, 1.923, 2.04], [1.923, 7.693, 3.4], [1.923, 3.846, 3.4], [5.77, 7.693, 3.4], [5.77, 3.846, 3.4], [3.846, 3.846, 4.76], [3.846, 0.0, 4.76], [0.0, 3.846, 4.76], [0.0, 0.0, 4.76], [3.844, 5.769, 6.123], [3.845, 1.922, 6.123], [7.69, 5.769, 6.124], [7.69, 1.922, 6.124], [5.767, 5.765, 7.485], [1.921, 1.919, 7.485], [5.767, 1.919, 7.485], [1.921, 5.765, 7.485], [5.768, 3.841, 8.846], [1.921, 7.688, 8.846], [1.921, 3.841, 8.846], [5.768, 7.687, 8.846], [7.689, 3.842, 10.212], [3.843, 7.689, 10.212], [3.843, 3.842, 10.212], [7.689, 7.688, 10.212], [1.919, 3.838, 11.636], [5.765, 7.685, 11.637], [1.919, -0.006, 11.637], [5.765, 3.84, 11.637], [3.841, 5.764, 11.645], [7.687, 1.917, 11.646], [3.842, 1.917, 11.646], [-0.004, 5.764, 11.646], [7.687, -0.003, 13.755], [3.84, 3.844, 13.754], [3.84, 7.69, 13.754], [7.687, 3.844, 13.755], [1.919, 5.765, 13.781], [1.918, 1.918, 13.781], [5.765, 1.918, 13.781], [5.764, 5.765, 13.781], [1.919, -0.003, 15.812], [1.919, 3.843, 15.812], [5.767, -0.003, 15.811], [5.767, 3.843, 15.811], [3.843, 5.767, 15.815], [3.843, 1.92, 15.815], [7.689, 5.767, 15.817], [7.689, 1.92, 15.816], [1.913, 5.765, 17.848], [1.919, 1.918, 17.854], [5.775, 5.765, 17.848], [5.769, 1.918, 17.854], [3.843, -0.001, 17.876], [3.843, 3.842, 17.876], [7.688, 0.002, 17.886], [7.689, 3.838, 17.886], [1.924, 0.003, 19.943], [1.924, 3.836, 19.943], [5.766, 0.004, 19.944], [5.767, 3.836, 19.944], [3.844, 5.767, 19.908], [3.844, 1.92, 19.934], [7.691, 5.768, 19.939], [7.691, 1.92, 19.964]]}, "structure_relaxed_in_r2scan": {"lattice_angstrom": [[7.693, 0.0, 0.0], [0.0, 7.693, 0.0], [-3.854, -1.931, 35.568]], "species": ["Sc", "Sc", "Sc", "Sc", "Pd", "Pd", "Pd", "Pd", "Si", "Si", "Pd", "Pd", "Pd", "Pd", "Pd", "Pd", "Si", "Si", "Pd", "Si", "Si", "Si", "Si", "Si", "Si", "Si", "Si", "Si", "Si", "Si", "Si", "Si", "Si", "Si", "Si", "Si", "Si", "Si", "Si", "Si", "Si", "Si", "Si", "Si", "Si", "Si", "Si", "Si", "Si", "Si", "Si", "Si", "Si", "Si", "Si", "Si", "Si", "Si", "Si", "Si", "Si", "Si", "Si", "Si", "Si", "Si", "Si", "Si", "Si", "Si", "Si", "Si", "Si", "Si", "Si", "Si", "Si", "Si", "Si", "Pd", "Pd", "Pd", "Pd", "Pd", "Pd", "Pd", "Pd", "Pd", "Pd", "Pd", "Pd", "Sc", "Sc", "Sc", "Sc", "Pd", "Pd", "Pd", "Pd", "Pd", "Pd", "Pd", "Pd", "Sc", "Sc", "Sc", "Sc", "Pd", "Pd", "Pd", "Pd", "Pd", "Pd", "Pd", "Pd", "Pd", "Pd", "Pd", "Pd"], "cartesian_positions_angstrom": [[1.862, 7.698, -13.77], [5.84, 7.697, -13.771], [1.874, 3.851, -13.739], [5.827, 3.851, -13.739], [3.851, 5.777, -13.595], [3.851, 1.926, -13.595], [7.698, 5.764, -13.554], [7.698, 1.938, -13.554], [3.851, 7.693, -11.778], [3.851, 3.85, -11.706], [7.698, 7.696, -11.572], [0.004, 3.849, -11.494], [5.464, 5.741, -11.35], [2.239, 5.739, -11.35], [5.459, 1.956, -11.347], [2.244, 1.957, -11.346], [7.697, 1.888, -10.172], [7.696, 5.812, -10.169], [3.851, 7.691, -9.449], [2.012, 5.837, -8.88], [5.687, 5.838, -8.88], [5.69, 1.858, -8.879], [2.009, 1.859, -8.878], [5.711, 3.849, -7.575], [1.984, 3.848, -7.573], [1.903, 7.694, -7.451], [5.792, 0.002, -7.45], [3.848, 3.847, -6.13], [3.847, 0.001, -6.097], [0.0, 3.847, -6.206], [0.001, 0.0, -6.071], [3.846, 5.77, -4.76], [3.846, 1.923, -4.76], [0.0, 5.77, -4.76], [0.0, 1.923, -4.76], [5.77, 1.923, -3.4], [5.77, 5.77, -3.4], [1.923, 1.923, -3.4], [1.923, 5.77, -3.4], [5.77, 3.846, -2.04], [5.77, 7.693, -2.04], [1.923, 3.846, -2.04], [1.923, 7.693, -2.04], [0.0, 0.0, -0.68], [0.0, 3.846, -0.68], [3.846, 0.0, -0.68], [3.846, 3.846, -0.68], [0.0, 1.923, 0.68], [0.0, 5.77, 0.68], [3.846, 1.923, 0.68], [3.846, 5.77, 0.68], [1.923, 5.77, 2.04], [1.923, 1.923, 2.04], [5.77, 5.77, 2.04], [5.77, 1.923, 2.04], [1.923, 7.693, 3.4], [1.923, 3.846, 3.4], [5.77, 7.693, 3.4], [5.77, 3.846, 3.4], [3.846, 3.846, 4.76], [3.846, 0.0, 4.76], [0.0, 3.846, 4.76], [0.0, 0.0, 4.76], [3.846, 5.769, 6.135], [3.846, 1.923, 6.135], [7.691, 5.769, 6.135], [7.692, 1.923, 6.135], [5.768, 5.768, 7.502], [1.922, 1.921, 7.501], [5.768, 1.921, 7.502], [1.922, 5.768, 7.501], [5.768, 3.844, 8.867], [1.922, 7.691, 8.867], [1.922, 3.844, 8.867], [5.768, 7.691, 8.868], [7.691, 3.844, 10.234], [3.844, 7.691, 10.234], [3.844, 3.843, 10.234], [7.691, 7.69, 10.234], [1.921, 3.844, 11.624], [5.767, 7.691, 11.623], [1.921, -0.003, 11.624], [5.767, 3.843, 11.624], [3.844, 5.767, 11.657], [7.691, 1.92, 11.657], [3.843, 1.921, 11.657], [-0.003, 5.767, 11.657], [7.69, -0.003, 13.741], [3.843, 3.843, 13.74], [3.843, 7.69, 13.74], [7.69, 3.844, 13.741], [1.92, 5.767, 13.752], [1.919, 1.92, 13.753], [5.767, 1.92, 13.752], [5.767, 5.767, 13.752], [1.918, -0.003, 15.789], [1.918, 3.843, 15.789], [5.768, -0.003, 15.789], [5.768, 3.843, 15.789], [3.843, 5.766, 15.797], [3.843, 1.92, 15.797], [7.69, 5.766, 15.802], [7.69, 1.92, 15.803], [1.916, 5.766, 17.808], [1.917, 1.92, 17.811], [5.771, 5.766, 17.808], [5.77, 1.92, 17.811], [3.843, -0.002, 17.851], [3.843, 3.842, 17.851], [7.69, -0.002, 17.872], [7.69, 3.843, 17.871], [1.927, -0.0, 19.914], [1.927, 3.84, 19.913], [5.76, -0.001, 19.913], [5.76, 3.84, 19.913], [3.844, 5.766, 19.89], [3.843, 1.92, 19.901], [7.69, 5.766, 19.922], [7.69, 1.92, 19.929]]}}, {"contact_face": "(110)", "contact_strains_percent": [2.7, -3.2], "area_angstrom2": 88.8, "formula": "Pd55Sc21Si96", "electron_barrier_eV": 0.46, "hole_barrier_eV": 0.66, "interface_energy_J_per_m2": 0.24, "rough_electron_barriers_at_the_semiconductors_upper_and_lower_faces_from_the_field_in_its_middle_eV": [0.68, 0.24], "depth_of_the_deepest_atom_whose_bonding_differs_from_the_bulks_angstrom": 4.1, "k_mesh": [4, 2, 1], "largest_force_eV_per_angstrom": 0.1, "relaxation_settled": true, "thickest_mixed_layer_angstrom": 1.1, "contact_atoms": 76, "contact_atoms_over_3.6_angstrom_from_the_semiconductors": 41, "structure_from_the_learned_potential": {"lattice_angstrom": [[7.693, 0.0, 0.0], [0.0, 11.539, 0.0], [3.834, -5.636, 34.272]], "species": ["Sc", "Sc", "Sc", "Sc", "Pd", "Pd", "Pd", "Pd", "Pd", "Pd", "Pd", "Pd", "Pd", "Pd", "Pd", "Pd", "Sc", "Sc", "Pd", "Pd", "Sc", "Sc", "Pd", "Pd", "Si", "Si", "Si", "Si", "Si", "Si", "Pd", "Sc", "Si", "Si", "Si", "Si", "Si", "Si", "Si", "Si", "Si", "Si", "Si", "Si", "Si", "Si", "Si", "Si", "Si", "Si", "Si", "Si", "Si", "Si", "Si", "Si", "Si", "Si", "Si", "Si", "Si", "Si", "Si", "Si", "Si", "Si", "Si", "Si", "Si", "Si", "Si", "Si", "Si", "Si", "Si", "Si", "Si", "Si", "Si", "Si", "Si", "Si", "Si", "Si", "Si", "Si", "Si", "Si", "Si", "Si", "Si", "Si", "Si", "Si", "Si", "Si", "Si", "Si", "Si", "Si", "Si", "Si", "Si", "Si", "Si", "Si", "Si", "Si", "Si", "Si", "Si", "Si", "Si", "Si", "Si", "Si", "Pd", "Pd", "Si", "Si", "Si", "Si", "Si", "Si", "Pd", "Pd", "Sc", "Sc", "Pd", "Pd", "Sc", "Sc", "Pd", "Pd", "Pd", "Pd", "Pd", "Pd", "Pd", "Pd", "Pd", "Pd", "Pd", "Pd", "Sc", "Sc", "Sc", "Sc", "Pd", "Pd", "Pd", "Pd", "Pd", "Pd", "Pd", "Pd", "Sc", "Sc", "Sc", "Sc", "Pd", "Pd", "Pd", "Pd", "Pd", "Pd", "Pd", "Pd", "Pd", "Pd", "Pd", "Pd"], "cartesian_positions_angstrom": [[1.93, 10.092, -14.348], [5.777, 10.092, -14.348], [1.926, 4.384, -14.351], [5.782, 4.384, -14.35], [5.778, 1.447, -14.379], [1.928, 1.447, -14.38], [1.931, 7.247, -14.194], [5.775, 7.248, -14.194], [3.852, 2.876, -12.963], [7.698, 2.881, -12.944], [3.851, 11.502, -12.917], [0.004, 11.524, -12.916], [0.006, 8.691, -12.798], [3.852, 8.684, -12.752], [3.851, 5.827, -12.744], [7.698, 5.836, -12.734], [5.782, 1.424, -11.757], [1.922, 1.424, -11.757], [1.92, 4.234, -11.425], [5.787, 4.235, -11.424], [5.767, 7.237, -11.39], [1.937, 7.238, -11.389], [5.824, 10.262, -11.299], [1.879, 10.261, -11.3], [3.852, 2.988, -10.452], [3.853, 9.317, -10.348], [7.698, 2.895, -10.351], [0.006, 9.051, -10.321], [7.699, 5.377, -10.235], [3.851, 5.447, -10.232], [3.849, 0.506, -9.956], [7.698, 0.19, -9.479], [2.01, 2.032, -8.936], [5.695, 2.026, -8.936], [5.768, 9.597, -8.878], [1.942, 9.599, -8.877], [5.779, 5.752, -8.831], [1.924, 5.754, -8.829], [5.745, 0.038, -7.51], [1.952, 0.042, -7.509], [1.919, 7.698, -7.485], [5.78, 7.696, -7.488], [5.758, 3.85, -7.456], [1.94, 3.852, -7.453], [3.849, 0.003, -6.123], [3.85, 3.85, -6.099], [3.852, 7.695, -6.132], [0.001, 0.002, -6.131], [0.001, 3.838, -6.121], [0.0, 7.696, -6.124], [3.846, 1.923, -4.76], [3.846, 5.77, -4.76], [3.846, 9.616, -4.76], [0.0, 1.923, -4.76], [0.0, 5.77, -4.76], [0.0, 9.616, -4.76], [5.77, 9.616, -3.4], [5.77, 1.923, -3.4], [5.77, 5.77, -3.4], [1.923, 9.616, -3.4], [1.923, 1.923, -3.4], [1.923, 5.77, -3.4], [5.77, 11.539, -2.04], [5.77, 3.846, -2.04], [5.77, 7.693, -2.04], [1.923, 11.539, -2.04], [1.923, 3.846, -2.04], [1.923, 7.693, -2.04], [0.0, 7.693, -0.68], [0.0, 0.0, -0.68], [0.0, 3.846, -0.68], [3.846, 7.693, -0.68], [3.846, 0.0, -0.68], [3.846, 3.846, -0.68], [0.0, 9.616, 0.68], [0.0, 1.923, 0.68], [0.0, 5.77, 0.68], [3.846, 9.616, 0.68], [3.846, 1.923, 0.68], [3.846, 5.77, 0.68], [1.923, 5.77, 2.04], [1.923, 9.616, 2.04], [1.923, 1.923, 2.04], [5.77, 5.77, 2.04], [5.77, 9.616, 2.04], [5.77, 1.923, 2.04], [1.923, 7.693, 3.4], [1.923, 11.539, 3.4], [1.923, 3.846, 3.4], [5.77, 7.693, 3.4], [5.77, 11.539, 3.4], [5.77, 3.846, 3.4], [3.846, 3.846, 4.76], [3.846, 7.693, 4.76], [3.846, 0.0, 4.76], [0.0, 3.846, 4.76], [0.0, 7.693, 4.76], [0.0, 0.0, 4.76], [3.845, 5.771, 6.116], [3.842, 9.608, 6.124], [3.846, 1.927, 6.13], [7.692, 5.771, 6.117], [7.69, 9.608, 6.124], [7.694, 1.927, 6.13], [5.766, 9.595, 7.483], [1.92, 9.595, 7.484], [1.924, 1.941, 7.492], [5.77, 1.941, 7.49], [1.922, 5.799, 7.489], [5.769, 5.799, 7.489], [5.766, 11.536, 8.819], [1.92, 11.536, 8.819], [1.925, 3.868, 8.858], [5.771, 3.868, 8.857], [5.767, 7.712, 8.925], [1.92, 7.712, 8.924], [3.846, 6.432, 10.005], [7.693, 6.432, 10.004], [7.687, 11.314, 10.233], [3.841, 11.314, 10.233], [7.691, 3.633, 10.309], [3.844, 3.633, 10.308], [3.841, 8.862, 10.448], [7.687, 8.862, 10.448], [1.92, 4.654, 11.301], [5.767, 4.654, 11.301], [5.765, 1.631, 11.34], [1.918, 1.631, 11.34], [5.764, 10.136, 11.431], [1.918, 10.136, 11.431], [1.919, 7.33, 11.802], [5.766, 7.33, 11.802], [7.688, 0.213, 12.722], [3.842, 0.213, 12.722], [7.687, 3.054, 12.741], [3.841, 3.053, 12.74], [3.842, 5.879, 12.962], [3.84, 8.792, 12.985], [7.689, 5.879, 12.963], [7.687, 8.792, 12.984], [1.918, 1.618, 14.175], [5.765, 1.619, 14.175], [1.918, 7.358, 14.416], [5.765, 7.358, 14.416], [1.92, 10.298, 14.356], [5.765, 10.299, 14.356], [1.92, 4.454, 14.349], [5.766, 4.455, 14.349], [3.84, 8.854, 15.749], [3.84, 3.02, 15.662], [7.687, 8.855, 15.748], [7.687, 3.02, 15.666], [3.839, 0.194, 15.654], [3.84, 5.897, 15.756], [7.686, 0.193, 15.654], [7.686, 5.899, 15.759], [1.918, 7.372, 17.149], [1.917, 1.603, 17.129], [5.766, 7.372, 17.149], [5.768, 1.603, 17.129], [1.917, 10.318, 17.14], [1.915, 4.434, 17.139], [5.764, 10.318, 17.14], [5.765, 4.434, 17.138], [3.84, 5.893, 18.54], [3.839, 0.188, 18.614], [7.686, 5.896, 18.543], [7.686, 0.187, 18.618], [3.839, 8.846, 18.547], [3.839, 3.012, 18.583], [7.686, 8.848, 18.546], [7.685, 3.016, 18.603]]}, "structure_relaxed_in_r2scan": {"lattice_angstrom": [[7.693, 0.0, 0.0], [0.0, 11.539, 0.0], [3.841, -5.704, 34.297]], "species": ["Sc", "Sc", "Sc", "Sc", "Pd", "Pd", "Pd", "Pd", "Pd", "Pd", "Pd", "Pd", "Pd", "Pd", "Pd", "Pd", "Sc", "Sc", "Pd", "Pd", "Sc", "Sc", "Pd", "Pd", "Si", "Si", "Si", "Si", "Si", "Si", "Pd", "Sc", "Si", "Si", "Si", "Si", "Si", "Si", "Si", "Si", "Si", "Si", "Si", "Si", "Si", "Si", "Si", "Si", "Si", "Si", "Si", "Si", "Si", "Si", "Si", "Si", "Si", "Si", "Si", "Si", "Si", "Si", "Si", "Si", "Si", "Si", "Si", "Si", "Si", "Si", "Si", "Si", "Si", "Si", "Si", "Si", "Si", "Si", "Si", "Si", "Si", "Si", "Si", "Si", "Si", "Si", "Si", "Si", "Si", "Si", "Si", "Si", "Si", "Si", "Si", "Si", "Si", "Si", "Si", "Si", "Si", "Si", "Si", "Si", "Si", "Si", "Si", "Si", "Si", "Si", "Si", "Si", "Si", "Si", "Si", "Si", "Pd", "Pd", "Si", "Si", "Si", "Si", "Si", "Si", "Pd", "Pd", "Sc", "Sc", "Pd", "Pd", "Sc", "Sc", "Pd", "Pd", "Pd", "Pd", "Pd", "Pd", "Pd", "Pd", "Pd", "Pd", "Pd", "Pd", "Sc", "Sc", "Sc", "Sc", "Pd", "Pd", "Pd", "Pd", "Pd", "Pd", "Pd", "Pd", "Sc", "Sc", "Sc", "Sc", "Pd", "Pd", "Pd", "Pd", "Pd", "Pd", "Pd", "Pd", "Pd", "Pd", "Pd", "Pd"], "cartesian_positions_angstrom": [[1.932, 10.088, -14.416], [5.763, 10.088, -14.416], [1.924, 4.376, -14.443], [5.771, 4.376, -14.443], [5.769, 1.443, -14.416], [1.926, 1.443, -14.416], [1.926, 7.235, -14.222], [5.769, 7.235, -14.222], [3.847, 2.879, -13.027], [7.694, 2.899, -13.017], [3.847, 11.496, -12.922], [0.001, 11.52, -12.965], [0.001, 8.714, -12.835], [3.847, 8.701, -12.746], [3.847, 5.82, -12.782], [7.694, 5.806, -12.8], [5.8, 1.429, -11.821], [1.895, 1.429, -11.821], [1.913, 4.218, -11.492], [5.782, 4.219, -11.492], [5.79, 7.249, -11.486], [1.904, 7.249, -11.486], [5.866, 10.271, -11.289], [1.829, 10.271, -11.29], [3.847, 3.016, -10.535], [3.847, 9.454, -10.368], [7.694, 2.89, -10.378], [0.001, 9.028, -10.273], [7.694, 5.338, -10.288], [3.847, 5.421, -10.277], [3.847, 0.547, -10.034], [7.694, 0.182, -9.475], [2.011, 2.002, -8.992], [5.683, 2.002, -8.992], [5.752, 9.599, -8.875], [1.942, 9.599, -8.875], [5.777, 5.777, -8.862], [1.917, 5.777, -8.862], [5.762, 0.041, -7.48], [1.931, 0.041, -7.48], [1.917, 7.7, -7.485], [5.777, 7.7, -7.485], [5.752, 3.84, -7.501], [1.942, 3.84, -7.501], [3.847, 0.002, -6.121], [3.847, 3.848, -6.123], [3.847, 7.696, -6.128], [0.0, 0.001, -6.1], [0.0, 3.837, -6.145], [0.0, 7.695, -6.12], [3.846, 1.923, -4.76], [3.846, 5.77, -4.76], [3.846, 9.616, -4.76], [0.0, 1.923, -4.76], [0.0, 5.77, -4.76], [0.0, 9.616, -4.76], [5.77, 9.616, -3.4], [5.77, 1.923, -3.4], [5.77, 5.77, -3.4], [1.923, 9.616, -3.4], [1.923, 1.923, -3.4], [1.923, 5.77, -3.4], [5.77, 11.539, -2.04], [5.77, 3.846, -2.04], [5.77, 7.693, -2.04], [1.923, 11.539, -2.04], [1.923, 3.846, -2.04], [1.923, 7.693, -2.04], [0.0, 7.693, -0.68], [0.0, 0.0, -0.68], [0.0, 3.846, -0.68], [3.846, 7.693, -0.68], [3.846, 0.0, -0.68], [3.846, 3.846, -0.68], [0.0, 9.616, 0.68], [0.0, 1.923, 0.68], [0.0, 5.77, 0.68], [3.846, 9.616, 0.68], [3.846, 1.923, 0.68], [3.846, 5.77, 0.68], [1.923, 5.77, 2.04], [1.923, 9.616, 2.04], [1.923, 1.923, 2.04], [5.77, 5.77, 2.04], [5.77, 9.616, 2.04], [5.77, 1.923, 2.04], [1.923, 7.693, 3.4], [1.923, 11.539, 3.4], [1.923, 3.846, 3.4], [5.77, 7.693, 3.4], [5.77, 11.539, 3.4], [5.77, 3.846, 3.4], [3.846, 3.846, 4.76], [3.846, 7.693, 4.76], [3.846, 0.0, 4.76], [0.0, 3.846, 4.76], [0.0, 7.693, 4.76], [0.0, 0.0, 4.76], [3.845, 5.783, 6.132], [3.844, 9.615, 6.121], [3.845, 1.925, 6.124], [7.691, 5.783, 6.132], [7.691, 9.615, 6.12], [7.691, 1.925, 6.125], [5.768, 9.618, 7.481], [1.921, 9.617, 7.481], [1.922, 1.944, 7.487], [5.768, 1.944, 7.487], [1.922, 5.814, 7.524], [5.768, 5.814, 7.524], [5.766, 11.551, 8.845], [1.92, 11.55, 8.845], [1.92, 3.863, 8.864], [5.766, 3.863, 8.865], [5.766, 7.762, 8.96], [1.92, 7.762, 8.96], [3.843, 6.207, 9.935], [7.689, 6.206, 9.938], [7.689, 11.155, 10.27], [3.843, 11.157, 10.27], [7.69, 3.55, 10.296], [3.843, 3.548, 10.298], [3.843, 8.701, 10.381], [7.689, 8.7, 10.38], [1.92, 4.52, 11.336], [5.766, 4.519, 11.336], [5.766, 1.548, 11.422], [1.919, 1.548, 11.422], [5.765, 10.033, 11.472], [1.92, 10.033, 11.472], [1.92, 7.183, 11.758], [5.766, 7.183, 11.758], [7.689, 0.108, 12.739], [3.842, 0.109, 12.739], [7.689, 2.975, 12.775], [3.842, 2.974, 12.776], [3.843, 5.777, 12.952], [3.842, 8.666, 12.938], [7.689, 5.777, 12.953], [7.689, 8.666, 12.936], [1.918, 1.515, 14.19], [5.766, 1.515, 14.19], [1.919, 7.276, 14.373], [5.766, 7.276, 14.373], [1.919, 10.192, 14.364], [5.765, 10.192, 14.364], [1.918, 4.366, 14.391], [5.767, 4.366, 14.392], [3.842, 8.758, 15.719], [3.842, 2.926, 15.677], [7.689, 8.758, 15.717], [7.689, 2.923, 15.68], [3.842, 0.097, 15.651], [3.842, 5.825, 15.738], [7.688, 0.095, 15.654], [7.688, 5.828, 15.742], [1.919, 7.278, 17.12], [1.92, 1.522, 17.121], [5.765, 7.278, 17.12], [5.764, 1.522, 17.121], [1.92, 10.218, 17.12], [1.915, 4.364, 17.138], [5.764, 10.218, 17.12], [5.769, 4.364, 17.138], [3.842, 5.823, 18.534], [3.842, 0.11, 18.586], [7.689, 5.826, 18.547], [7.689, 0.112, 18.59], [3.842, 8.747, 18.513], [3.842, 2.936, 18.586], [7.689, 8.752, 18.509], [7.689, 2.936, 18.604]]}}], "notes_on_the_results": {"notes": ["in 3 of its 4 cells the two crystals have mixed, so the interface isn't abrupt: the barrier there is that of the mixed layer found, and not of the contact's own crystal and face, and the interface energy includes the heat of that reaction, as far as this thin cell and short search let it go", "the search could add or remove atoms at the chemical potentials given, as if from a reservoir, and the interface energy includes what that gained; had the two crystals been their only source, with pure elements left over, the same cells would give 0.60 J/m², or less if those elements reacted in turn"]}, "run_times": ["structure search with the learned potential PET-MAD, 4 runs (119 to 180 atoms): 512 to 1,080 s each on 16 vCPUs (AMD EPYC, Intel Xeon).", "r²SCAN relaxation in our DFT code, 4 runs (119 to 180 atoms): 80 to 507 s each on 16 vCPUs (AMD EPYC).", "r²SCAN single point in our DFT code (180 atoms): 1,299 s on 16 vCPUs (AMD EPYC).", "r²SCAN single point in our DFT code, 3 runs (119 to 172 atoms): 142 to 303 s each on 16 vCPUs (AMD EPYC, Intel Xeon)."]}